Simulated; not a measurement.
{"formula": "BiInO2", "space_group": "P6_3/mmc", "property": "optical response and colour of a metal", "method": {"name": "r²SCAN", "program": "dft", "known_error": "In our tests on 21 metals, its reflectance near 633 nm missed the measured one by 4 percentage points in the median, but by 19 to 28 in copper, TiN and AuAl₂, and in an earlier test by 38 in VN."}, "notes": ["The spectrum is that of independent particles, without local fields or spin–orbit coupling. The free electrons' damping isn't calculated, but taken as 0.1 eV. The transitions between bands are smeared by 0.1 eV, and their lifetimes, which would smooth peaks and dips, are left out.", "A reflectance is a flat surface's at normal incidence, and the colour is that of its mirror reflection in daylight. They and ε are means over polarisations. The film is free-standing and has that mean ε, and the sunlight is AM1.5G. The sphere is far smaller than the wavelength, and a value for a range is a mean over photon energy. The dip is the lowest clear local minimum from 390 to 750 nm, and its place is only rough.", "The lowest plasmon is taken as the first energy at which ε₁ rises through zero with an ε₂ under 2, or under 5 if that zero is sharp. The strongest peak of energy loss can lie far higher. Over 8 eV ε₁ often grazes zero, so the plasmon can be many eV wide, and another zero could have counted. Its energy hasn't been tested against measurement."], "structure": {"cell": {"a": 3.347, "c": 13.818}, "sites": [["Bi", "2c", "1/3", "2/3", 0.25], ["In", "2a", 0, 0, 0], ["O", "4f", "1/3", "2/3", 0.0779]], "relaxed_in": "r²SCAN", "starting_structure": "a calculated one from the Alexandria database"}, "values": {"unscreened_plasma_energy_of_free_electrons_eV": 6.43, "least_unscreened_plasma_energy_over_polarisations_eV": 2.61, "polarisation_of_plasmon_and_onset": "across c", "lowest_plasmon_eV": 11.01, "interband_onset_eV": 1.84, "reflectance_percent": {"450 nm": 50, "550 nm": 30, "633 nm": 54, "650 nm": 58}, "permittivity_at_633_nm": {"ε1": -1.8, "ε2": 1.9}, "dip_in_reflectance": {"wavelength_nm": 560, "reflectance_percent": 29}, "interband_ε2": {"0.5 eV": 0.0, "0.75 eV": 0.01, "1 eV": 0.19, "1.25 eV": 0.42, "1.5 eV": 0.47, "2 eV": 1.6, "3 eV": 3.4, "5 eV": 3.6}, "plasmonic_quality_−ε1/ε2_at_633_nm": 0.95, "colour_CIELAB": {"L*": 66, "a*": 19, "b*": -14, "C*": 24}, "sunlight_absorbed_by_an_opaque_piece_percent": 41, "daylight_through_a_10_nm_film_percent": 65, "width_of_hyperbolic_range_eV": 0.98, "absorption_of_a_small_sphere_in_water_um2_per_um3": {"400 to 700 nm": 26, "700 to 1350 nm": 2.2}, "mean_interband_ε2_from_800_to_2500_nm": 0.23}, "ground_state": {"method": "r²SCAN", "program": "dft", "energy_above_hull_meV_per_atom": 67, "magnetic_order": "none"}, "notes_on_the_results": {"notes": ["The free electrons' plasma energy is 6.43 eV (7.7 across c and 2.6 along c). The plasmon is given for light polarised across c, where the crystal conducts best. That polarisation's ε₁ first rises through zero at 5.16 eV, but with an ε₂ of 2.2 that is too damped to count as a plasmon. With such a loss a zero counts only if its width is under a fifth of its energy, and this one's width is 3.49 eV. The lowest zero that is sharp, or has little loss, is the plasmon at 11.01 eV. By axis, the lowest plasmons are: none under 8 eV (a zero at 5.16 eV is too damped) across c and 1.00 eV along c.", "Up to 8 eV, the mean ε₂ of the transitions between bands has local peaks of 8.2 at 2.6 eV and 4.2 at 5.6 eV. For light polarised across c, the ε₂ of the transitions between bands first reaches 1 at 1.84 eV. A clear window, in which it stays under 1 just above the plasmon, is looked for only where the plasmon lies under 5 eV.", "At 633 nm, by axis, ε is −5.3 + 2.6i across c and 5.2 + 0.60i along c. Depending on the polarisation, it reflects 73% across c and 16% along c, a contrast of 57 points.", "Between 0.5 and 5 eV, a small sphere of it in water absorbs with its most prominent peak at 2.02 eV, where its cross-section for each volume is 48 μm² per μm³ and ε is −4.0 + 3.0i for the polarisation that absorbs most. By 5 eV that cross-section has risen further, to 58. The sphere's plasmon needs ε₁ near −3.5 and a small ε₂.", "From 1.07 eV to 2.05 eV the crystal is hyperbolic: ε₁ is negative for one polarisation and positive for another, and in both larger in size than ε₂. The loss matters least at 1.67 eV, where ε is −13 + 1.7i across c and 4.4 + 0.59i along c. Its lower end is set by the positive ε₁, and just beyond it ε is 0.78 + 0.90i along c. Its upper end is set by the negative ε₁, and just beyond it ε is −3.2 + 3.3i across c. The next widest such range is from 2.77 to 3.09 eV.", "The remaining notes are on the crystal's structure and ground state.", "Spin–orbit coupling takes the ground state's density of states at the Fermi level from 0.13 to 0.16 per eV per atom."]}, "run_times": {"this_property": ["r²SCAN single point with independent-particle optics (8 atoms, 676 k-points, 41 empty bands): 15 min on 4 vCPUs (AMD EPYC)."]}}